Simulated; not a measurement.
{"material": "amorphous Ti₀.₈Ga₀.₂O₁.₉ on 4H-SiC", "family": "amorphous insulators on GaN and silicon carbide", "design": {"channel": "4H-SiC", "host": "Ti", "guest": "Ga", "share": 0.2, "nitrogen": 0}, "what": "one cell of amorphous Ti₀.₈Ga₀.₂O₁.₉", "formula": "Ga8Ti32O76", "method": "Quenched from the melt with the learned potential PET-MAD, which also gave the vibrations, and relaxed with its cell in r²SCAN (our DFT code). The gap with vibrations is from one snapshot, so its difference from the gap at rest is noisy. A gap is at Γ. It passes over one filled level for every 20 anions, and up to as many empty ones that are spread over fewer than ten atoms. Our DFT code is version 0.2.0, and VASP is version 6.6.1, in our patched build r10. PET-MAD gives forces in two ways, as the gradient of its energy and by a quicker direct prediction, which needn't agree with it. This cell was quenched with the gradient, and the glasses in the method's own check against measurements with the direct forces. The optical permittivity is from r²SCAN in VASP.", "check_against_measurements": {"summary": "Barriers for holes were compared with 18 photoemission values from three groups, mostly of simple oxides on GaN. A change of insulator within one group's values was 0.63 eV off, against 1.03 eV for predicting no change, but among the metal oxides alone it was hardly better than predicting no change. Barriers for electrons failed the same check (1.6 eV off, no better than no change), and oxynitrides, the interface's own dipole and the other properties are unchecked.", "properties": {"barrier for holes": {"bar": "missed, with an error in a change of 0.63 eV, where 0.5 was allowed and predicting no change gives 1.03", "least_change_taken_as_resolved": "0.65 eV"}}, "failed": {"barrier for electrons": "an error in a change of 1.63 eV, against a bar of 0.50 and 1.60 for predicting no change"}}, "known_limit": "Against 12 measured cases on GaN and SiC, ten of this method's conduction edges were within about 0.8 eV, as often high as low. MgO's was about 3 eV too low, and that of an oxide of Al and Ti 1.5 eV too high. So a change in the barrier for electrons between insulators was no better than predicting none.", "caveats": ["By our own rule, a cell is partly crystallised if its cations' strongest Bragg peak is over half a perfect crystal's. Glassy ones have 0.15 to 0.4 of it, and some lie between.", "The hybrid's gaps of these glasses can miss those of real films by about 2 eV either way. Silica's is 9.9 eV against a measured 8.9 (Afanas'ev and Stesmans, 2000), and MgO's barriers on GaN are 2.3 eV for holes and 0.1 for electrons, against a measured 1.2 and 2.8 (Supardan and colleagues, 2019)."], "quench_ps": 14.1, "partly_crystallised": false, "density_g_cm3": 3.666, "optical_permittivity_zz": 4.472, "gap_ev": {"r2scan": 3.323, "hse06": 4.534, "dielectric_dependent_pbe0": 5.045, "dielectric_dependent_pbe0_with_vibrations": 4.775}, "cations": {"Ga": {"anions_around": 4.625, "median_bond_angstrom": 1.873}, "Ti": {"anions_around": 5.375, "median_bond_angstrom": 1.934}}, "largest_force_left_ev_angstrom": 0.04, "structure_from_learned_potential": {"lattice_angstrom": [[11.608, 0.0, 0.0], [0.0, 11.608, 0.0], [0.0, 0.0, 11.608]], "sites_fractional": [["O", 0.3604, 0.0469, 0.4221], ["O", 0.5715, 0.6807, 0.6205], ["O", 0.3613, 0.5182, 0.3532], ["O", 0.3717, 0.9878, 0.9171], ["Ti", 0.4273, 0.0388, 0.0866], ["Ti", 0.9952, 0.4527, 0.4219], ["Ga", 0.5597, 0.8103, 0.1641], ["Ti", 0.1594, 0.2557, 0.7202], ["O", 0.1225, 0.0769, 0.4573], ["O", 0.1582, 0.9392, 0.7837], ["O", 0.3582, 0.0359, 0.6981], ["Ti", 0.7661, 0.731, 0.076], ["O", 0.732, 0.1341, 0.697], ["O", 0.1102, 0.2833, 0.0886], ["Ga", 0.47, 0.316, 0.0542], ["Ti", 0.9043, 0.7015, 0.7907], ["Ga", 0.6183, 0.7766, 0.7476], ["O", 0.8093, 0.6563, 0.9343], ["O", 0.9951, 0.5607, 0.7984], ["Ti", 0.9164, 0.4552, 0.698], ["O", 0.4962, 0.1296, 0.223], ["Ti", 0.1018, 0.2036, 0.3727], ["O", 0.9123, 0.4875, 0.5519], ["Ti", 0.1631, 0.528, 0.7549], ["O", 0.718, 0.4465, 0.9921], ["O", 0.8647, 0.5025, 0.3406], ["Ti", 0.3808, 0.13, 0.8371], ["O", 0.1237, 0.9097, 0.2884], ["O", 0.5777, 0.9254, 0.7295], ["O", 0.4647, 0.266, 0.4269], ["O", 0.7752, 0.7926, 0.7259], ["O", 0.4828, 0.2462, 0.7674], ["O", 0.7715, 0.5549, 0.7294], ["Ti", 0.7307, 0.6205, 0.3543], ["O", 0.5745, 0.6601, 0.3356], ["O", 0.584, 0.6584, 0.8469], ["O", 0.272, 0.4061, 0.7635], ["O", 0.7075, 0.8214, 0.2319], ["O", 0.1279, 0.5335, 0.4544], ["Ti", 0.9975, 0.964, 0.2119], ["Ti", 0.1877, 0.671, 0.4765], ["Ti", 0.8627, 0.1823, 0.8118], ["O", 0.5571, 0.4191, 0.2996], ["Ti", 0.6268, 0.5209, 0.6345], ["O", 0.063, 0.7589, 0.4567], ["O", 0.4438, 0.4222, 0.941], ["O", 0.005, 0.2985, 0.4455], ["O", 0.196, 0.6007, 0.887], ["Ti", 0.9713, 0.2049, 0.1023], ["O", 0.3813, 0.7728, 0.7515], ["Ti", 0.4153, 0.6636, 0.3484], ["Ti", 0.4145, 0.3742, 0.3168], ["Ti", 0.9101, 0.9195, 0.9779], ["O", 0.019, 0.1413, 0.2503], ["O", 0.8929, 0.0231, 0.8433], ["O", 0.0027, 0.5851, 0.0761], ["O", 0.56, 0.0822, 0.5347], ["O", 0.0538, 0.4431, 0.2553], ["Ti", 0.4031, 0.6644, 0.6458], ["Ga", 0.6309, 0.3583, 0.4311], ["O", 0.308, 0.9743, 0.1601], ["Ti", 0.0198, 0.9823, 0.7449], ["O", 0.4329, 0.1754, 0.9912], ["Ti", 0.4341, 0.3993, 0.7919], ["O", 0.3724, 0.7072, 0.4976], ["O", 0.652, 0.0244, 0.3266], ["O", 0.0706, 0.3911, 0.6991], ["O", 0.7947, 0.7395, 0.4324], ["Ti", 0.4918, 0.1121, 0.3933], ["O", 0.9901, 0.0448, 0.0617], ["O", 0.9434, 0.8444, 0.1234], ["O", 0.4177, 0.7771, 0.2247], ["Ti", 0.1885, 0.3782, 0.1819], ["Ti", 0.7515, 0.9077, 0.3578], ["O", 0.5442, 0.9454, 0.0866], ["O", 0.4546, 0.5107, 0.6667], ["Ga", 0.8486, 0.8065, 0.5778], ["O", 0.7956, 0.616, 0.1916], ["O", 0.6305, 0.353, 0.5907], ["O", 0.3636, 0.3465, 0.1665], ["O", 0.2224, 0.2951, 0.321], ["Ti", 0.6917, 0.5547, 0.8788], ["Ga", 0.2786, 0.0565, 0.5572], ["Ti", 0.9174, 0.4992, 0.1801], ["Ga", 0.3147, 0.9081, 0.7884], ["Ti", 0.0855, 0.9152, 0.4721], ["Ti", 0.2552, 0.8334, 0.2126], ["O", 0.6164, 0.2787, 0.1075], ["O", 0.2434, 0.194, 0.8419], ["O", 0.768, 0.8777, 0.9962], ["O", 0.6111, 0.4313, 0.7842], ["Ti", 0.1496, 0.6228, 0.0366], ["O", 0.9539, 0.7099, 0.6462], ["O", 0.9772, 0.8245, 0.8641], ["Ti", 0.6557, 0.0129, 0.6287], ["O", 0.8981, 0.9548, 0.3356], ["O", 0.2309, 0.2076, 0.5981], ["O", 0.1971, 0.7665, 0.0886], ["O", 0.8822, 0.3559, 0.1267], ["O", 0.2303, 0.6212, 0.6436], ["Ga", 0.6503, 0.2742, 0.7328], ["O", 0.702, 0.2453, 0.3466], ["O", 0.6195, 0.7006, 0.0663], ["O", 0.2145, 0.9027, 0.5489], ["O", 0.2262, 0.5165, 0.114], ["Ti", 0.7528, 0.2992, 0.0222], ["O", 0.9151, 0.2365, 0.9491], ["O", 0.7115, 0.2299, 0.8844], ["Ti", 0.6685, 0.1626, 0.2239], ["O", 0.744, 0.9245, 0.5264], ["O", 0.9742, 0.9324, 0.5977], ["O", 0.247, 0.7152, 0.3289], ["O", 0.0274, 0.1487, 0.7332], ["O", 0.8444, 0.321, 0.7291], ["O", 0.6794, 0.5187, 0.4767], ["O", 0.7967, 0.1581, 0.1319]]}, "structure_after_r2scan": {"lattice_angstrom": [[11.282, -0.231, -0.218], [-0.231, 11.689, -0.399], [-0.218, -0.399, 11.376]], "sites_fractional": [["O", 0.3762, 0.9432, 0.3879], ["O", 0.5679, 0.6911, 0.615], ["O", 0.345, 0.492, 0.322], ["O", 0.3617, 0.9921, 0.9002], ["Ti", 0.4331, 0.0212, 0.0615], ["Ti", 0.9791, 0.4438, 0.4123], ["Ga", 0.5517, 0.7821, 0.136], ["Ti", 0.1586, 0.272, 0.7161], ["O", 0.1518, 0.0505, 0.4694], ["O", 0.1529, 0.944, 0.7614], ["O", 0.3533, 0.027, 0.6722], ["Ti", 0.7994, 0.7575, 0.0925], ["O", 0.7288, 0.1592, 0.6904], ["O", 0.1283, 0.296, 0.1101], ["Ga", 0.4768, 0.3044, 0.0656], ["Ti", 0.898, 0.7069, 0.7762], ["Ga", 0.6034, 0.8006, 0.7498], ["O", 0.8231, 0.6699, 0.9467], ["O", 0.0053, 0.5819, 0.7829], ["Ti", 0.907, 0.4586, 0.6923], ["O", 0.5111, 0.112, 0.2055], ["Ti", 0.1377, 0.2094, 0.417], ["O", 0.87, 0.4292, 0.5377], ["Ti", 0.1642, 0.5377, 0.7506], ["O", 0.7771, 0.4596, 0.0346], ["O", 0.8419, 0.4962, 0.3295], ["Ti", 0.3889, 0.1321, 0.8223], ["O", 0.1276, 0.909, 0.2839], ["O", 0.5803, 0.9514, 0.7281], ["O", 0.3632, 0.1759, 0.3865], ["O", 0.7665, 0.8037, 0.726], ["O", 0.4854, 0.2586, 0.7638], ["O", 0.7849, 0.5672, 0.7324], ["Ti", 0.7238, 0.6162, 0.3582], ["O", 0.5682, 0.6271, 0.3087], ["O", 0.6024, 0.6642, 0.8266], ["O", 0.2696, 0.41, 0.7655], ["O", 0.6964, 0.8298, 0.2166], ["O", 0.0874, 0.5456, 0.4798], ["Ti", 0.01, 0.9813, 0.2133], ["Ti", 0.1728, 0.6866, 0.4677], ["Ti", 0.8676, 0.1923, 0.8197], ["O", 0.54, 0.3577, 0.3849], ["Ti", 0.6279, 0.5467, 0.6668], ["O", 0.0343, 0.753, 0.4186], ["O", 0.4406, 0.4136, 0.9631], ["O", 0.0117, 0.2907, 0.4353], ["O", 0.2165, 0.6064, 0.8895], ["Ti", 0.9942, 0.2133, 0.1226], ["O", 0.4007, 0.7844, 0.7469], ["Ti", 0.4028, 0.6364, 0.3284], ["Ti", 0.3936, 0.3285, 0.3372], ["Ti", 0.8957, 0.936, 0.9654], ["O", 0.0508, 0.1358, 0.263], ["O", 0.8749, 0.0332, 0.8364], ["O", 0.0089, 0.5697, 0.0619], ["O", 0.5359, 0.0892, 0.5163], ["O", 0.0563, 0.4722, 0.2594], ["Ti", 0.4014, 0.6598, 0.6399], ["Ga", 0.693, 0.3786, 0.4639], ["O", 0.3166, 0.9699, 0.1513], ["Ti", 0.011, 0.9901, 0.7409], ["O", 0.4584, 0.166, 0.9791], ["Ti", 0.4349, 0.4054, 0.8084], ["O", 0.3703, 0.6787, 0.4838], ["O", 0.6616, 0.0345, 0.3309], ["O", 0.0629, 0.3978, 0.6977], ["O", 0.7754, 0.758, 0.4249], ["Ti", 0.4713, 0.0686, 0.3629], ["O", 0.9951, 0.0485, 0.0631], ["O", 0.9368, 0.85, 0.1124], ["O", 0.4151, 0.7549, 0.2117], ["Ti", 0.1971, 0.4145, 0.2088], ["Ti", 0.7517, 0.9156, 0.3555], ["O", 0.5234, 0.9036, 0.0498], ["O", 0.4529, 0.5197, 0.6864], ["Ga", 0.827, 0.8167, 0.5779], ["O", 0.8216, 0.6441, 0.1995], ["O", 0.6419, 0.3821, 0.6177], ["O", 0.3692, 0.316, 0.1789], ["O", 0.2154, 0.3256, 0.347], ["Ti", 0.684, 0.5806, 0.9312], ["Ga", 0.2946, 0.9907, 0.5211], ["Ti", 0.9034, 0.5072, 0.1602], ["Ga", 0.3082, 0.9055, 0.767], ["Ti", 0.0603, 0.903, 0.4544], ["Ti", 0.2673, 0.8378, 0.2182], ["O", 0.6292, 0.2981, 0.1332], ["O", 0.2554, 0.1994, 0.8282], ["O", 0.7543, 0.8793, 0.9887], ["O", 0.6144, 0.4516, 0.8233], ["Ti", 0.1597, 0.6208, 0.037], ["O", 0.9387, 0.7144, 0.629], ["O", 0.9724, 0.8465, 0.8528], ["Ti", 0.6419, 0.0372, 0.6187], ["O", 0.911, 0.9555, 0.3423], ["O", 0.2062, 0.242, 0.5764], ["O", 0.1922, 0.7698, 0.0907], ["O", 0.9003, 0.3398, 0.1618], ["O", 0.2291, 0.6305, 0.6449], ["Ga", 0.6602, 0.2999, 0.7527], ["O", 0.7429, 0.2613, 0.3645], ["O", 0.628, 0.6647, 0.0568], ["O", 0.201, 0.85, 0.5321], ["O", 0.2487, 0.5275, 0.1155], ["Ti", 0.7676, 0.2995, 0.0453], ["O", 0.9254, 0.2364, 0.9654], ["O", 0.7115, 0.2392, 0.8994], ["Ti", 0.6799, 0.1759, 0.2412], ["O", 0.7323, 0.9413, 0.5253], ["O", 0.9626, 0.9335, 0.589], ["O", 0.2356, 0.7028, 0.32], ["O", 0.0204, 0.1584, 0.7377], ["O", 0.8443, 0.3427, 0.7648], ["O", 0.6842, 0.5436, 0.4917], ["O", 0.7933, 0.1512, 0.1379]]}, "run_times": ["r²SCAN and HSE06 on the channel's crystal in our DFT code (8 atoms): 8 s on 16 vCPUs (Intel Xeon).", "melt and quench of the insulator on the channel with PET-MAD, 10 runs (267 atoms): 665 to 1,457 s each on 16 vCPUs (AMD EPYC, Intel Xeon).", "r²SCAN relaxation of the stack in our DFT code, 10 runs (363 atoms): 190 to 359 s each on 16 vCPUs (AMD EPYC, Intel Xeon).", "melt, quench and vibrations of the glass with PET-MAD, on its energy's gradient, 6 runs (116 atoms): 4,272 to 4,612 s each on 4 vCPUs (AMD EPYC).", "r²SCAN relaxation of the glass in our DFT code, 6 runs (116 atoms): 158 to 660 s each on 16 vCPUs (AMD EPYC).", "levels of the glass in our DFT code, once with HSE06 and twice with dielectric-dependent PBE0, 6 runs (116 atoms): 365 to 1,112 s each on 16 vCPUs (AMD EPYC, Intel Xeon)."]}